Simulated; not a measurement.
{"formula": "NaAcOCl2", "space_group": "P4/nmm", "property": "effective masses", "method": {"name": "r²SCAN without spin–orbit coupling or phonons, as the bare bands' conductivity masses, averaged over each edge's carriers at 300 K", "program": "The DFT code and BoltzTraP2 26.3.1", "known_error": "In our tests against HSE06 with spin–orbit coupling, r²SCAN's mean masses were 8% off for the electrons of 12 semiconductors and 13% off for the holes of nine, which were mostly too light."}, "notes": ["A carrier's mass is the harmonic mean over directions.", "The distance to the next band is the least at one k-point, among the states within 0.1 eV of the edge.", "Spin–orbit coupling on its heavy atoms can change the masses markedly.", "Values are capped at 50 mₑ. A heavier mass is only rough, and the interpolation's noise can make it far too light.", "Coordinates of k are in the reciprocal axes of the conventional cell.", "The remaining notes are on the crystal's structure and ground state.", "The gap in r²SCAN is typically 20 to 30% too narrow, by our tests."], "structure": {"origin_choice": 2, "cell": {"a": 4.17, "c": 13.102}, "sites": [["Na", "2c", 0.25, 0.25, 0.4047], ["Ac", "2c", 0.25, 0.25, 0.9002], ["O", "2a", 0.75, 0.25, 0], ["Cl", "2c", 0.25, 0.25, 0.2012], ["Cl", "2c", 0.25, 0.25, 0.6127]], "relaxed_in": "r²SCAN", "starting_structure": "a calculated one from the Alexandria database"}, "values": {"electron_mass_mₑ": 0.72, "electron_masses_by_direction_mₑ": {"in the ab plane": 0.48, "along c": "over 50"}, "electron_density_of_states_mass_mₑ": 1.3, "effective_density_of_conduction_states_at_300_K_per_cm3": 3.7e+19, "conduction_bottom_at": "Γ", "distance_to_the_next_conduction_band_eV": 0.23, "hole_mass_mₑ": 2.2, "hole_masses_by_direction_mₑ": {"in the ab plane": 1.5, "along c": "over 50"}, "hole_density_of_states_mass_mₑ": 8.1, "effective_density_of_valence_states_at_300_K_per_cm3": 5.7e+20, "valence_top_at": "near k = (0.27, 0.27, 0.08)", "distance_to_the_next_valence_band_eV": 0.0}, "ground_state": {"method": "r²SCAN", "program": "dft", "energy_above_hull_meV_per_atom": 36, "magnetic_order": "none"}, "notes_on_the_results": {"notes": ["Electrons, whose edge lies at Γ: 0.48 mₑ in the ab plane and 650 along c, with a harmonic mean of 0.72. Their density-of-states mass, with all bands and valleys, is 1.29 mₑ. At the edge's own wavevector, the next band lies 0.23 eV higher. Among the states within 0.1 eV of the edge, that vertical distance is no smaller.", "Holes, whose edge lies at a point near k = (0.27, 0.27, 0.08): 1.50 mₑ in the ab plane and over 530 along c, with a harmonic mean of 2.25. Their density-of-states mass, with all bands and valleys, is 8.06 mₑ. At the edge's own wavevector, the next band lies 0.63 eV lower. Among the states within 0.1 eV of the edge, that vertical distance falls to zero."]}, "run_times": {"this_property": ["r²SCAN single point with band energies, 3 runs (10 atoms, 36 k-points): from 6 s (bands at 2 k-points) to 17 s (bands at 48 k-points) on 4 vCPUs (Intel Xeon), summing to 34 s.", "r²SCAN single point with band energies, 4 runs (10 atoms, 36 k-points): from 9 s (bands at 203 k-points) to 22 s (bands at 320 k-points) on 16 vCPUs, summing to 68 s.", "BoltzTraP2, band interpolation and Boltzmann transport (10 atoms, 4 bands, 500 irreducible k-points): 13 s on 4 vCPUs (Intel Xeon).", "Together these used 21 vCPU-minutes."]}}